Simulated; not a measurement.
{"formula": "LiNb3O8", "space_group": "Cmcm", "property": "electronic permittivity and Born charges", "method": {"name": "HSE06 perturbation theory, with the ions held, on the structure from r²SCAN", "program": "dft", "known_error": "In our tests of HSE06 on 19 crystals without moments, the electronic permittivity was typically 2% from the measured one, and at worst 35% too low."}, "notes": ["The indices and the reflectance, at normal incidence, hold well below the gap and above the vibrations, and the polarisability is by Clausius and Mossotti's relation. A single permittivity is a mean over directions, and the single index and the reflectance follow from the mean electronic permittivity. The principal indices are listed lowest first, and the birefringence is their spread.", "Tensors have x along a and y in the plane of a and b, and a Born tensor is that of the atom at its site's listed position, with a row for each direction of the field. An element's sites are numbered in the structure's order.", "The structure's stability wasn't tested in HSE06.", "The remaining notes are on the crystal's structure and ground state.", "In a wide-gap oxide of Ti, V, Nb, Ta, Mo or W, the gap in r²SCAN is typically 0 to 15% below the measured edge of absorption, by our tests."], "values": {"electronic_permittivity": 3.64, "refractive_index": 1.91, "principal_refractive_indices": [1.774, 1.961, 1.982], "birefringence": 0.208, "reflectance_below_the_gap": 0.098, "electronic_polarisability_Å3_per_formula_unit": 19.4, "electronic_permittivity_tensor": [[3.85, 0, 0], [0, 3.15, 0], [0, 0, 3.93]], "born_charges_e": [{"site": "Li", "mean": 1.36, "tensor": [[0.76, 0, 0], [0, 1.98, 0], [0, 0, 1.35]]}, {"site": "Nb1", "mean": 5.72, "tensor": [[6.25, 0, 0], [0, 4.14, 0], [0, 0, 6.77]]}, {"site": "Nb2", "mean": 5.74, "tensor": [[6.49, 0, 0], [0, 4.38, -0.08], [0, -1.44, 6.34]]}, {"site": "O1", "mean": -2.63, "tensor": [[-4.88, 0, 0], [0, -1.48, 0], [0, 0, -1.54]]}, {"site": "O2", "mean": -2.47, "tensor": [[-1.27, 0, 0], [0, -1.77, 0], [0, 0, -4.36]]}, {"site": "O3", "mean": -1.7, "tensor": [[-0.76, 0, 0], [0, -2.3, 1.11], [0, 1.1, -2.04]]}, {"site": "O4", "mean": -2.34, "tensor": [[-1.1, 0, 0], [0, -2.11, -1.59], [0, -2.88, -3.82]]}, {"site": "O5", "mean": -2.69, "tensor": [[-5.06, 0, 0], [0, -1.41, 0.34], [0, 0.27, -1.59]]}]}, "structure": {"cell": {"a": 3.804, "b": 20.675, "c": 8.832}, "sites": [["Li", "4c", 0, 0.0139, 0.25], ["Nb", "4c", 0, 0.2596, 0.25], ["Nb", "8f", 0, 0.1274, 0.5562], ["O", "4c", 0, 0.788, 0.25], ["O", "4c", 0, 0.9208, 0.25], ["O", "8f", 0, 0.0645, 0.0746], ["O", "8f", 0, 0.2039, 0.0919], ["O", "8f", 0, 0.3469, 0.0909]], "relaxed_in": "r²SCAN", "starting_structure": "a guess, made by putting other elements into another crystal's structure, and relaxing or resizing it with learned potentials"}, "ground_state": {"method": "r²SCAN", "program": "dft", "energy_above_hull_meV_per_atom": 36, "magnetic_order": "none"}, "notes_on_the_results": {"notes": ["The remaining notes are on the crystal's structure and ground state.", "The crystal lies 36 meV per atom above another structure of this formula, a measured one (COD 9015591) in space group P2_1/c."]}, "run_times": {"this_property": ["HSE06 single point (24 atoms, 10 k-points): 12 s on 16 vCPUs (AMD EPYC).", "HSE06 DFPT permittivity and Born charges with their ground state (24 atoms, 10 k-points, further k-points of its own for the field's response): 85 s on 16 vCPUs (AMD EPYC).", "Together these used 26 vCPU-minutes."]}}